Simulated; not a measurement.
{"formula": "Mg2In3CrS8", "space_group": "R-3m", "property": "effective masses", "method": {"name": "r²SCAN without spin–orbit coupling or phonons, as the bare bands' conductivity masses, averaged over each edge's carriers at 300 K", "program": "The DFT code and BoltzTraP2 26.3.1", "known_error": "We have no test on magnets, whose masses depend strongly on the functional."}, "notes": ["A carrier's mass is the harmonic mean over directions.", "The distance to the next band is the least at one k-point, among the states within 0.1 eV of the edge.", "Spin–orbit coupling on its heavy atoms can change the masses markedly.", "The moments are held in their order, which a real crystal may have lost at 300 K. Another order, even of nearly the same energy, can halve or double a heavy mass.", "The remaining notes are on the crystal's structure and ground state.", "r²SCAN can choose the wrong magnetic order, or give one to a crystal that really has none."], "caution": "The crystal's structure or ground state is in some doubt; see the notes after the results.", "structure": {"cell": {"a": 7.549, "c": 18.365}, "sites": [["Mg", "6c", 0, 0, 0.3749], ["In", "9d", 0.5, 0, 0.5], ["Cr", "3a", 0, 0, 0], ["S", "6c", 0, 0, 0.2427], ["S", "18h", 0.1518, 0.8482, 0.08]], "relaxed_in": "r²SCAN", "starting_structure": "a calculated one from the Materials Project"}, "values": {"electron_mass_mₑ": 1.5, "electron_masses_by_direction_mₑ": {"in the ab plane": 1.1, "along c": 5.1}, "electron_density_of_states_mass_mₑ": 2.9, "effective_density_of_conduction_states_at_300_K_per_cm3": 1.3e+20, "distance_to_the_next_conduction_band_of_its_spin_eV": 0.32, "hole_mass_mₑ": 2.0, "hole_masses_by_direction_mₑ": {"in the ab plane": 1.5, "along c": 9.4}, "hole_density_of_states_mass_mₑ": 5.2, "effective_density_of_valence_states_at_300_K_per_cm3": 3e+20, "distance_to_the_next_valence_band_of_its_spin_eV": 0.0}, "ground_state": {"method": "r²SCAN", "program": "dft", "energy_above_hull_meV_per_atom": 18, "magnetic_order": "antiferromagnetic"}, "notes_on_the_results": {"notes": ["The magnetic cell is twice as large as the crystal's primitive cell. That folds the bands, so the next band can be the same one, brought from another wavevector.", "The remaining notes are on the crystal's structure and ground state.", "Without a U, the gap in r²SCAN of a compound with moments on an open d shell can be several times too narrow."]}, "run_times": {"this_property": ["r²SCAN single point with band energies, 6 runs (28 atoms, 64 k-points, spin-polarised): from 19 s (bands at 16 k-points) to 2.8 min (bands at 320 k-points) on 16 vCPUs (AMD EPYC), summing to 9.4 min.", "BoltzTraP2, band interpolation and Boltzmann transport (28 atoms, 28 bands, 430 irreducible k-points): 9 s on 4 vCPUs (AMD EPYC).", "Together these used 2.5 vCPU-hours."]}}